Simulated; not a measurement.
{"formula": "Ca2B5O9Cl·H2O", "space_group": "P1", "property": "orbital make-up of the electronic states", "method": {"name": "r²SCAN, with Löwdin's projections of the states", "program": "our DFT code", "known_error": "In our tests on 61 crystals, our DFT code and VASP agreed within 0.05 eV on a centre and 1 point on a share nine times in ten, but another choice of orbitals often changes a share by 10 to 60% of itself, and typically moves a centre by 0.1 eV, or by 0.3 for an early metal's d and 0.7 for a metal's p."}, "notes": ["Our DFT code projects the states on free atoms' orbitals, made orthogonal by Löwdin's method, and our own script averages over energy, so counts and shares are approximate.", "A shell's centre is the mean energy of the middle 80% of its filled states, over all its element's atoms, and its marks are the means around their 10% and 90% points. Its count includes its share of the bonds, so a formally empty shell has one too.", "What a shell has below the lowest energy that is counted, as in the 2s bands of N, O and F, is left out, so its count can be short.", "Energies are from the valence-band top, and states are counted down to −12 eV. A shell may have gaps between its marks, so its centre is a mean and needn't be a level. Weight in a distant band can pull a mark far out, and the centre too.", "The shares of the highest filled and the lowest empty state are means over any states that are degenerate with them. Those within 0.3 eV can differ, since a flatter band nearby can outweigh that state.", "The empty d shell of Ca is projected on for the shares, and not for the counts.", "The d shell of Ca is wide enough to take in part of the neighbours' states, so its weight in the filled states can be too high.", "The remaining notes are on the crystal's structure and ground state.", "The gap in r²SCAN is typically 20 to 30% too narrow, by our tests."], "caution": "Some of these results are doubtful; see the notes after them.", "structure": {"cell": {"a": 6.292, "b": 6.48, "c": 17.49, "alpha": 84.04, "beta": 79.78, "gamma": 61.06}, "sites": [["Ca", "1a", 0, 0, 0], ["Ca", "1a", 0.0332, 0.4688, 0.152], ["Ca", "1a", 0.2106, 0.9092, 0.6691], ["Ca", "1a", 0.3111, 0.0375, 0.3379], ["Ca", "1a", 0.3616, 0.4742, 0.4852], ["Ca", "1a", 0.704, 0.4557, 0.8187], ["H", "1a", -0.0272, 0.9532, 0.1727], ["H", "1a", 0.4523, 0.9931, 0.8398], ["H", "1a", 0.6468, 0.937, 0.5115], ["H", "1a", 0.7347, 0.8868, 0.8303], ["H", "1a", 0.7218, 0.9881, 0.1545], ["H", "1a", 0.8223, 0.0448, 0.4972], ["B", "1a", 0.1515, 0.4347, 0.8604], ["B", "1a", 0.2361, 0.5876, 0.3276], ["B", "1a", 0.262, 0.4282, 0.7106], ["B", "1a", 0.371, 0.3228, 0.9707], ["B", "1a", 0.465, 0.4745, 0.1938], ["B", "1a", 0.5182, 0.8781, 0.9978], ["B", "1a", 0.5694, 0.4773, 0.0437], ["B", "1a", 0.6096, 0.0303, 0.6662], ["B", "1a", 0.6847, 0.364, 0.3035], ["B", "1a", 0.6819, 0.3642, 0.661], ["B", "1a", 0.7921, 0.4867, 0.5273], ["B", "1a", 0.829, 0.9197, 0.3348], ["B", "1a", 0.8848, 0.5143, 0.3775], ["B", "1a", 0.9066, 0.5894, 0.6365], ["B", "1a", 0.9232, 0.5454, 0.9934], ["O", "1a", 0.0719, 0.8466, 0.3347], ["O", "1a", 0.1112, 0.4459, 0.7863], ["O", "1a", 0.109, 0.6049, 0.6568], ["O", "1a", 0.1365, 0.4593, 0.3834], ["O", "1a", 0.151, 0.507, 0.0131], ["O", "1a", 0.2571, 0.5209, 0.2469], ["O", "1a", 0.3487, 0.1025, 0.9827], ["O", "1a", 0.3636, 0.1852, 0.6813], ["O", "1a", 0.3702, 0.3801, 0.8838], ["O", "1a", 0.4293, 0.7203, 0.0112], ["O", "1a", 0.434, 0.4641, 0.1198], ["O", "1a", 0.4649, 0.546, 0.3472], ["O", "1a", 0.4588, 0.4823, 0.7173], ["O", "1a", 0.5899, 0.3029, 0.9918], ["O", "1a", 0.6038, 0.8563, 0.8216], ["O", "1a", 0.6274, 0.4464, 0.5814], ["O", "1a", 0.6617, 0.0723, 0.4888], ["O", "1a", 0.6641, 0.1416, 0.3153], ["O", "1a", 0.6649, 0.81, 0.6475], ["O", "1a", 0.6823, 0.4223, 0.2175], ["O", "1a", 0.7402, 0.7616, 0.3493], ["O", "1a", 0.7581, 0.4841, 0.4533], ["O", "1a", 0.7612, 0.8058, 0.9967], ["O", "1a", 0.7793, 0.1035, 0.6664], ["O", "1a", 0.8198, 0.4242, 0.0506], ["O", "1a", 0.871, 0.4026, 0.6806], ["O", "1a", 0.904, 0.3459, 0.3236], ["O", "1a", 0.8998, 0.9033, 0.1389], ["O", "1a", 0.9494, 0.467, 0.9142], ["O", "1a", 0.9575, 0.5397, 0.5503], ["Cl", "1a", 0.0408, 0.9708, 0.835], ["Cl", "1a", 0.2143, 0.9561, 0.5041], ["Cl", "1a", 0.3512, 1.0015, 0.1783]], "relaxed_in": "r²SCAN", "starting_structure": "a measured one from the Crystallography Open Database"}, "values": {"filled_shells": {"H 1s": {"electrons_per_atom": 0.3, "centre_eV": -7.36, "lower_mark_eV": -8.2, "upper_mark_eV": -4.1}, "B 2p": {"electrons_per_atom": 1.1, "centre_eV": -5.13, "lower_mark_eV": -7.5, "upper_mark_eV": -2.4}, "O 2p": {"electrons_per_atom": 5.0, "centre_eV": -3.13, "lower_mark_eV": -7.3, "upper_mark_eV": -0.6}, "Cl 3p": {"electrons_per_atom": 5.7, "centre_eV": -1.48, "lower_mark_eV": -2.3, "upper_mark_eV": -0.9}}, "shares_within_0.3_eV_of_the_valence_band_top_percent": {"O 2p": 95, "Cl 3p": 1, "Ca 3d": 1, "B 2p": 1, "the rest": 2}, "shares_within_0.3_eV_of_the_conduction_band_bottom_percent": {"H 1s": 17, "Ca 3d": 14, "O 2p": 4, "B 2p": 2, "Cl 3p": 1, "the rest": 63}, "shares_of_the_highest_filled_state_percent": {"O 2p": 96, "Cl 3p": 2, "Ca 3d": 1, "the rest": 1}, "shares_of_the_lowest_empty_state_percent": {"H 1s": 16, "Ca 3d": 11, "O 2p": 3, "B 2p": 1, "the rest": 69}}, "ground_state": {"method": "r²SCAN", "program": "our DFT code", "energy_above_hull_meV_per_atom": 0, "magnetic_order": "none"}, "notes_on_the_results": {"notes": ["The rest of the states lies in shells that aren't named, such as most elements' outer s, or in no orbital, as between the atoms. At the conduction-band bottom it is so large that the named shells are a poor description. Most metals' empty p shells aren't projected on, so their neighbours' counts and shares take in part of that weight."]}, "run_times": {"this_property": ["Our DFT code, r²SCAN single point with density of states, 2 runs (60 atoms, 75 k-points, 400-point k-mesh for the density of states): 15 to 21 min each on 16 vCPUs (Intel Xeon).", "Of these, the runs added for the analysis of the shells (methods run: r²SCAN) used 3.9 vCPU-hours.", "Of these, the runs added for the analysis of the band edges (methods run: r²SCAN) used 5.7 vCPU-hours.", "A calculation may also rest on runs that weren't added for it."]}}